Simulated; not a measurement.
{"formula": "Ni2SiO4", "space_group": "Fd-3m", "property": "relaxed structure and ground state", "method": {"name": "r²SCAN+U (U = 2.4 eV on Ni)", "program": "dft", "in_general": "The crystal is relaxed with density functional theory in a plane-wave PAW code, using r²SCAN+U, with spin. That is r²SCAN, a meta-GGA functional, with Dudarev's U of 1.4 eV on Ti, 1 eV on V, 1 eV on Cr, 1.7 eV on Mn, 2.5 eV on Fe, 2.3 eV on Co, 2.4 eV on Ni, 2.7 eV on Mo and 3 eV on W. DFT starts from a learned potential's guess (PET-MAD or PET-OMat) where that lies near the starting structure, and from the starting structure too where the guess goes far. A few collinear magnetic orders are tried wherever a moment survives, and the relaxation keeps the starting symmetry unless such an order, or an order of the orbitals, lowers it. All this is at 0 K, for perfectly ordered crystals, without zero-point energy, spin–orbit coupling or long-range dispersion forces. Each U acts on the metal's d orbitals, made orthogonal to its neighbours' orbitals. Shinagawa et al. fitted the values to oxides' enthalpies and cathodes' voltages (2026, arXiv:2611.35542), and we refitted V's and Fe's to measured enthalpies, since theirs act on other orbitals and are too strong on these. With a U the d electrons can settle in several states. So where a magnetic ion's electrons have a choice of orbitals, or a magnet has little or no gap, the DFT code searches for the lowest state within the cell. Where its orbitals have less symmetry than the crystal, the atoms are free to follow. Bonding puts some charge into orbitals that are formally empty, most often under 0.4 of an electron for each orbital and spin, but up to about 0.75 in those that point at the anions around trivalent or tetravalent Mn or Ni. So a d shell's printed occupations add up to more than its ion's count, by about 0.3 for a divalent ion in an oxide, 1 for a trivalent one, 2 for a tetravalent one, and 2 to 4.5 where it is formally empty.", "caveats": ["The reference energies of O₂, F₂, Cl₂ and each metal with a U, and most values of U, were fitted to measured formation enthalpies, which may have included this crystal's."]}, "structure": {"origin_choice": 2, "cell": {"a": 8.057}, "sites": [["Ni", "16c", 0, 0, 0], ["Si", "8b", 0.375, 0.375, 0.375], ["O", "32e", 0.2563, 0.2563, 0.2563]], "relaxed_in": "r²SCAN+U (U = 2.4 eV on Ni)", "starting_structure": "a measured one from the Crystallography Open Database", "before_relaxation": {"space_group": "Fd-3m", "origin_choice": 2, "cell": {"a": 8.045}, "sites": [["Ni", "16c", 0, 0, 0], ["Si", "8b", 0.375, 0.375, 0.375], ["O", "32e", 0.2561, 0.2561, 0.2561]]}}, "values": {"volume_Å3_per_atom": 9.34, "density_g_per_cm3": 5.32, "formation_energy_eV_per_atom": -2.049, "band_gap_eV": 3.68, "least_direct_gap_eV": 3.72, "magnetic_order": "antiferromagnetic", "net_spin_moment_μB_per_formula_unit": 0.0, "largest_atomic_spin_moment_μB": 1.7}, "measured": ["Measured at 293 K: a = 8.045 Å (Yamanaka, Physics and Chemistry of Minerals, 1986; COD 9005817). That crystal was made under high pressure. The relaxed volume is 0.5% larger. In the measured cell, the relaxed fractional coordinates put every atom within 0.01 Å of its measured place."], "notes_on_the_results": {"notes": ["Relaxed Ni₂SiO₄: space group Fd-3m, 14 atoms in the primitive cell, 9.34 Å³ per atom, 5.32 g/cm³", "Neighbours: Ni has 6 O at 2.07 Å [NiO₆ octahedron]. Si has 4 O at 1.66 Å [SiO₄ tetrahedron]. O has 1 Si at 1.66 Å and 3 Ni at 2.07 Å. The shortest Ni–Ni distance is 2.85 Å, Ni–Si 3.34 Å and Si–Si 3.49 Å.", "Formation energy: −2.049 eV per atom, from Ni's fitted energy, Si (space group Fd-3m) and O₂'s fitted energy.", "Magnetism: antiferromagnetic, with no net moment. Spins are opposed in 1/3 of the Ni–Ni pairs at 2.85 Å. The spins form (100) layers 2.0 Å apart, two up and two down. The moments within atomic spheres, whose radii are about 0.4 of each atom's shortest bond and so grow with it, are Ni ±1.70; O ±0.10 and ±0.04 μB.", "This is the lowest state found from seven collinear starts. On the structure relaxed from parallel spins, rougher runs with fewer k-points give the states these energies in meV per Ni, by the share of Ni–Ni pairs that are opposed: this order (1/3 at 2.85 Å and 2/3 at 4.93 Å), −2.1; 1/4 at 2.85 Å and half at 4.93 Å, −1.5; parallel, 0; 2/3 at 2.85 Å and 1/3 at 4.93 Å, +1.6. With the full k-points, and relaxed only where that promised a gain, this state lies 2.1 meV per Ni below parallel spins. Relaxing this order promised next to no gain, so its structure is the one to which the parallel start relaxed. The list leaves out further states, from +6.4 up.", "Occupations of the d shells' natural orbitals, out of 1 for each spin, with U = 2.4 eV on Ni: Ni, majority 1.00 × 5 and minority 1.00 × 2, 0.99, 0.14 × 2.", "Band gap (r²SCAN+U): 3.68 eV, indirect. The least direct gap is 3.72 eV. That is in the zone of the magnetic cell, which is twice as large as the crystal's primitive cell and folds its bands."]}, "run_times": {"this_calculation": ["r²SCAN+U single point, 11 runs: from 3 s (14 atoms, 4×4×4 k-mesh, light settings) to 70 s (28 atoms, 216 k-points, spin-polarised) on 4 vCPUs, summing to 2.9 min.", "r²SCAN+U relaxation (14 atoms, 4×4×4 k-mesh, spin-polarised, 5 steps): 9 s on 4 vCPUs (Intel Xeon 6975P-C).", "r²SCAN+U single point with band energies (28 atoms, 216 k-points, bands at 43 k-points, spin-polarised): 48 s on 16 vCPUs (AMD EPYC).", "r²SCAN+U single point with band energies (28 atoms, 216 k-points, bands at 6 k-points, spin-polarised): 56 s on 4 vCPUs (Intel Xeon 6975P-C).", "Together these used 29 vCPU-minutes."]}}